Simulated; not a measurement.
{"formula": "AgScS2", "space_group": "C2/m", "property": "band gap", "method": {"name": "HSE06, without phonons or spin–orbit coupling, but for the values that name the coupling", "program": "dft", "known_error": "In our tests on 80 compounds of Cu or Ag, HSE06 missed the measured gap by 0.35 eV on average, and was usually too narrow."}, "notes": ["Coordinates of k are in the reciprocal axes of the conventional cell."], "values": {"band_gap_eV": 2.02, "gap_type": "indirect", "valence_top_at": "Γ", "conduction_bottom_at": "zone-boundary point k = (0.5, 0.5, −0.5)", "least_direct_gap_eV": 2.41, "least_direct_gap_at": "Γ", "band_gap_with_spin_orbit_eV": 2.01}, "structure": {"cell": {"a": 14.095, "b": 3.744, "c": 6.524, "beta": 101.1}, "sites": [["Ag", "4i", 0.0263, 0, 0.2338], ["Sc", "4i", 0.2538, 0, 0.2495], ["S", "4i", 0.1476, 0, 0.8785], ["S", "4i", 0.3521, 0, 0.6253]], "relaxed_in": "r²SCAN", "starting_structure": "a calculated one from the Alexandria database"}, "ground_state": {"method": "r²SCAN", "program": "dft", "energy_above_hull_meV_per_atom": 0, "band_gap_eV": 1.33, "magnetic_order": "none"}, "notes_on_the_results": {"notes": ["The gap with spin–orbit coupling is HSE06's, less the 0.01 eV that the coupling takes from the gap in r²SCAN on this structure."]}, "run_times": {"this_property": ["HSE06 single point with band energies (8 atoms, 96 k-points, bands at 2 k-points): 22 s on 16 vCPUs (AMD EPYC).", "r²SCAN+SOC single point with band energies (8 atoms, 72 k-points, with a search for the band edges over many further k-points): 9 s on 16 vCPUs (AMD EPYC).", "Together these used 8.3 vCPU-minutes.", "Of these, the runs added for a study of the band edges with spin–orbit coupling (methods run: r²SCAN+SOC) used 2.4 vCPU-minutes.", "A calculation may also rest on runs that weren't added for it."]}}